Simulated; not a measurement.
{"formula": "K4Ag3Cl10", "space_group": "I4/mmm", "property": "electric field gradients and quadrupole couplings", "method": {"name": "r²SCAN+rVV10", "program": "dft", "known_error": "In our tests on 74 crystals, 83 quadrupole couplings of various elements lay typically 10% from the measured ones, and within 25% four times in five, though small ones can be far off."}, "notes": ["The gradients are for atoms at rest. Vzz is the tensor's principal value of largest size. A coupling is the size of eQVzz/h, for the isotope's tabulated quadrupole moment Q (Stone, IAEA, INDC(NDS)-0833, 2021). A site's number counts its element's sites in the structure's order."], "caution": "The crystal's structure or ground state is in some doubt; see the notes after the results.", "values": {"sites": {"K1": {"Vzz_1e21_V_per_m2": -0.86, "asymmetry": 0.0, "isotope": "39K", "quadrupole_coupling_size_MHz": 1.26, "highest_NQR_line_MHz": 0.629}, "K2": {"Vzz_1e21_V_per_m2": 0.07, "asymmetry": 0.0, "isotope": "39K", "quadrupole_coupling_size_MHz": 0.109, "highest_NQR_line_MHz": 0.054}, "Ag1": {"Vzz_1e21_V_per_m2": null}, "Ag2": {"Vzz_1e21_V_per_m2": -2.57, "asymmetry": 0.0}, "Cl1": {"Vzz_1e21_V_per_m2": 19.6, "asymmetry": 0.01, "Vzz_axis": "at right angles to c (towards a neighbouring Ag)", "isotope": "35Cl", "quadrupole_coupling_size_MHz": 38.7, "highest_NQR_line_MHz": 19.4}, "Cl2": {"Vzz_1e21_V_per_m2": 21.4, "asymmetry": 0.0, "Vzz_axis": "along c (towards a neighbouring Ag)", "isotope": "35Cl", "quadrupole_coupling_size_MHz": 42.3, "highest_NQR_line_MHz": 21.1}, "Cl3": {"Vzz_1e21_V_per_m2": 10.5, "asymmetry": 0.0, "Vzz_axis": "along c (towards a neighbouring Ag)", "isotope": "35Cl", "quadrupole_coupling_size_MHz": 20.8, "highest_NQR_line_MHz": 10.4}, "Cl4": {"Vzz_1e21_V_per_m2": 19.8, "asymmetry": 0.05, "Vzz_axis": "at right angles to c (towards a neighbouring Ag)", "isotope": "35Cl", "quadrupole_coupling_size_MHz": 39.2, "highest_NQR_line_MHz": 19.6}}}, "structure": {"cell": {"a": 5.014, "c": 35.45}, "sites": [["K", "4e", 0, 0, 0.3004], ["K", "4e", 0, 0, 0.4316], ["Ag", "2a", 0, 0, 0], ["Ag", "4e", 0, 0, 0.1423], ["Cl", "4c", 0, 0.5, 0], ["Cl", "4e", 0, 0, 0.0709], ["Cl", "4e", 0, 0, 0.2141], ["Cl", "8g", 0, 0.5, 0.1394]], "relaxed_in": "r²SCAN+rVV10", "starting_structure": "a calculated one from the Alexandria database"}, "ground_state": {"method": "r²SCAN+rVV10", "program": "dft", "energy_above_hull_meV_per_atom": 11, "magnetic_order": "none"}, "notes_on_the_results": {"notes": ["In 10²¹ V/m², Vzz comes out as +1.49 (asymmetry 0.00) at Ag1. That isn't given as a value, since it changes much with the k-points.", "By Löwdin's projections, Cl1's p orbital along the axis of Vzz holds 1.66 electrons, and the two across it 1.96 each on average; Cl2's p orbital along the axis of Vzz holds 1.63 electrons, and the two across it 1.96 each on average; Cl4's p orbital along the axis of Vzz holds 1.66 electrons, and the two across it 1.96 each on average. These counts move charge from anions to cations, so they compare only between sites with like neighbours, and to about 0.03 electron. In our tests such counts followed large changes of a gradient, but not always those of about 10%.", "At K1, K2 and Ag2, a coarser mesh of k-points may change the gradient by up to a quarter, or by 0.04 × 10²¹ V/m² where it is small.", "The remaining notes are on the crystal's structure and ground state.", "By the formula's charges, there are holes on its Ag or its anions, which r²SCAN+rVV10 may spread too far. So the real crystal may have moments or a gap, as most other salts with such holes do in our calculations."]}, "run_times": {"this_property": ["r²SCAN+rVV10 single point with electric field gradients, 2 runs (17 atoms): 15 s (200 k-points) and 31 s (484 k-points) on 16 vCPUs (Intel Xeon).", "r²SCAN+rVV10 single point (17 atoms, 200 k-points): 11 s on 16 vCPUs (AMD EPYC).", "Together these used 15 vCPU-minutes."]}}